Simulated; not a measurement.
{"formula": "CuGaSeS", "space_group": "I2_12_12_1", "property": "point defect", "of": {"defect": "Mg on Ga's site"}, "method": {"name": "HSE06 supercell at one k-point, with the atoms held where r²SCAN left them after a search in PBEsol, and corrected for its size", "program": "VASP 6.6.1, with our DFT code for the band gap and the permittivities, and pydefect 0.10.1 for the correction", "known_error": "Only two deep acceptors' levels were checked, which were 0.06 and 0.13 eV deeper than measured."}, "notes": ["Charges from +1 to −1 were calculated, in a supercell of 48 atoms whose images lie 10.2 Å apart. There, at one mean-value k-point, away from Γ, VASP relaxed eight defect structures with PBEsol, and then, with r²SCAN, the best at each charge that the defect held. A relaxation stops, often at its first step in the second functional, once it is predicted to gain under 4 meV more in the first or 8 meV in the second, and that gain is counted. One that runs out of steps may have up to 50 meV left. The size correction (after Kumagai and Oba) uses a static permittivity of 10.4 to 11.2 by axis.", "Only the nearest neighbours are listed, so longer bonds may be left out.", "A shallow level's depth isn't the hybrid's own, since the model takes its mass and permittivity from the study in r²SCAN.", "The remaining notes are on the crystal's structure and ground state.", "r²SCAN puts Cu's and Ag's filled d levels too high, so such a compound's gap is typically 0.6 to 1.1 eV too narrow, and can close."], "caution": "Some of these results are doubtful; see the notes after them.", "structure": {"cell": {"a": 5.437, "b": 5.477, "c": 10.821}, "sites": [["Cu", "4c", 0, 0.25, 0.1101], ["Ga", "4c", 0, 0.25, 0.6216], ["Se", "4a", 0.7593, 0, 0.25], ["S", "4b", 0.25, 0.9949, 0]], "relaxed_in": "r²SCAN", "starting_structure": "a calculated one from the Materials Project"}, "values": {"host_band_gap_eV": 1.74, "stable_charges": [0, -1], "transition_levels": [{"charges": "0/-1", "above_valence_band_eV": 0.06, "below_conduction_band_eV": 1.68, "kind": "shallow acceptor"}]}, "ground_state": {"method": "r²SCAN", "program": "our DFT code", "energy_above_hull_meV_per_atom": 8, "magnetic_order": "none"}, "notes_on_the_results": {"notes": ["VASP then ran HSE06 on two of the defect's structures and on the perfect cell, with the atoms held. Those are the states that were stable in r²SCAN or might become so, and the hybrid hasn't tested any other charge. The valence-band top is the perfect cell's highest level, moved by r²SCAN's step from its k-point to the true top, and the gap of 1.7 eV is HSE06's by our DFT code.", "As the Fermi level rises through the gap, the defect's charge goes from 0 to −1. (0/−1) is shallow: no deeper state of its hole was found, and a hydrogen-like model with a calculated band mass of 0.51 free-electron masses binds it by roughly 0.06 eV. No positive state was found to be stable in the gap.", "Counting from the valence-band top, the study from r²SCAN's energies, in the same gap, has (0/−1) shallow, about 0.06 eV from the valence-band top by a hydrogen-like model.", "At a charge of −1, it has 2 S at 2.40 Å and 2 Se at 2.50 Å, where Ga had 2 S at 2.32 Å and 2 Se at 2.41 Å.", "In HSE06 some of the charge is in a band at a charge of 0, so that state is left out.", "These further numbers aren't settled. A state at a charge of 0 isn't counted, since some of the charge is in a band. If it is counted, then by HSE06's own states, at 0 and −1, (0/−1) lies 0.23 eV above the valence-band top. The energy of so spread a hole depends on the cell. At its one k-point, the perfect crystal's highest filled level lies 0.12 eV below the valence-band top, and the hole gains up to 0.14 eV by exchange with itself."]}, "run_times": {"this_property": ["Our DFT code, r²SCAN single point (8 atoms, 72 k-points): 7 s on 4 vCPUs (Intel Xeon 6975P-C).", "Our DFT code, HSE06 single point with band energies (8 atoms, 5×5×5 k-mesh, bands at 1 k-point): 80 s on 16 vCPUs (AMD EPYC).", "Our DFT code, r²SCAN single point with band energies (8 atoms, 128 k-points, bands at 4 k-points): 19 s on 4 vCPUs (AMD EPYC).", "Our DFT code, r²SCAN DFPT Γ-point phonons, permittivity and Born charges with their ground state (8 atoms, 128 k-points, 10×10×10 k-mesh for the density and further k-points of its own for the field's response): 81 s on 16 vCPUs (AMD EPYC).", "pydefect, finite-size charge corrections, 8 runs: 2 to 3 s each on 4 vCPUs, summing to 17 s.", "Its runs, timed or not, include those on the perfect crystal, and the semilocal search for the defect's structures."]}}